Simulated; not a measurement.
{"formula": "Li2CuZnF8", "space_group": "Cmmm", "property": "magnetic ground state among collinear orders", "method": {"name": "r²SCAN", "program": "dft", "known_error": "On oxides and halides that come out as metals without a U in our tests, it told rightly whether a magnet has a net moment or is an antiferromagnet in 25 of 44, and gave moments to 32 of 38 that have no magnetic order. Its competing phases and elements may have used any of our builds. Put on one zero, their energies agreed within 0.13 meV per atom in nine of ten, but about one magnetic run in fifty ended in another state."}, "notes": ["The moments are spins alone, and a site's is that within a sphere whose radius is about 0.4 of its atom's shortest bond.", "A label such as F1 counts that element's sites, in the structure's order.", "The polarisation is averaged over about 0.1 eV.", "Without a U, r²SCAN can turn an insulating oxide or halide with moments into a metal.", "r²SCAN can give a metal moments that are too large, or that the real one lacks, and can choose the wrong order."], "caution": "Some of these results are doubtful; see the notes after them.", "structure": {"cell": {"a": 6.181, "b": 6.643, "c": 6.052}, "sites": [["Li", "4k", 0, 0, 0.2484], ["Cu", "2b", 0.5, 0, 0], ["Zn", "2c", 0.5, 0, 0.5], ["F", "4g", 0.205, 0, 0], ["F", "4h", 0.1989, 0, 0.5], ["F", "8n", 0, 0.3114, 0.2346]], "relaxed_in": "r²SCAN", "starting_structure": "a calculated one from the Alexandria database"}, "values": {"magnetic_order": "ferromagnetic", "kind_of_order_is_decided_in_this_method": false, "net_moment_μB_per_formula_unit": 2.26, "magnetisation_T": 0.21, "site_moments_μB": {"Cu": 1.03, "Zn": 0.19, "F1": 0.06, "F2": 0.14, "F3": 0.16}, "spin_polarisation_at_fermi_level_percent": 26, "list_of_orders": [{"order": "spins opposed in all of the Cu–Cu pairs at 4.54 Å, none at 6.04 Å and none at 6.19 Å", "energy_meV_per_magnetic_atom": -3.7}, {"order": "spins opposed in half of the Cu–Cu pairs at 4.54 Å, none at 6.04 Å and none at 6.19 Å", "energy_meV_per_magnetic_atom": -1.1}, {"order": "parallel spins", "energy_meV_per_magnetic_atom": 0}, {"order": "spins opposed in half of the Cu–Cu pairs at 4.54 Å, none at 6.04 Å and all at 6.19 Å", "energy_meV_per_magnetic_atom": 53}]}, "ground_state": {"method": "r²SCAN", "program": "dft", "energy_above_hull_meV_per_atom": 29}, "notes_on_the_results": {"notes": ["By their coarse meshes of k-points, the list's energies can be several meV off.", "The magnetic order is undecided, since the lowest states are too close to rank with confidence. One of them has opposed spins and no net moment, and the values are for another.", "This is the lowest state found from eight collinear starts. The list's distances and energies, per Cu, are from rougher runs with fewer k-points, on the structure relaxed from parallel spins. With the full k-points, and relaxed only where that promised a gain, the best other state lies 0.7 meV per Cu higher. The list leaves out further states, from +61 up.", "The ground state's Fermi level lies about 0.4 eV below a gap of about 0.9 eV, with 1 hole between them for every 12 atoms. It isn't a half-metal: the majority spin has a gap of 7.18 eV, but the Fermi level lies 0.15 eV below it."]}}